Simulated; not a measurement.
{"formula": "C13H16N2S", "space_group": "P-1", "property": "spin–orbit splittings at the band edges", "method": {"name": "r²SCAN with spin–orbit coupling", "program": "dft", "known_error": "In our tests on 11 semiconductors with no atom heavier than tellurium, r²SCAN's split-off energies were typically 5% under the measured ones (in Carrier and Wei, arXiv:cond-mat/0403409), while its gaps are usually too narrow, and its spin splittings have had only one test against measurement (Sakano et al., arXiv:1205.3005)."}, "notes": ["The bands, and so the gap, were made self-consistent with spin–orbit coupling, with no atom moved.", "The crystal has an inversion, which with time reversal keeps every level twofold, so no band's spins are split.", "Coordinates of k are in the reciprocal axes of the conventional cell.", "The remaining notes are on the crystal's structure and ground state.", "In a crystal of molecules, the gap in r²SCAN+rVV10 was typically 35 to 45% narrower than by G₀W₀ in our tests."], "structure": {"cell": {"a": 8.296, "b": 8.566, "c": 10.02, "alpha": 109.97, "beta": 102.89, "gamma": 107.19}, "sites": [["C", "2i", 0.0441, 0.4563, 0.2437], ["C", "2i", 0.0554, 0.4691, 0.8149], ["C", "2i", 0.1007, 0.1923, 0.8021], ["C", "2i", 0.127, 0.1578, 0.9291], ["C", "2i", 0.1889, 0.1448, 0.7021], ["C", "2i", 0.1972, 0.8255, 0.3144], ["C", "2i", 0.2316, 0.5639, 0.3597], ["C", "2i", 0.242, 0.0733, 0.9561], ["C", "2i", 0.2427, 0.577, 0.9305], ["C", "2i", 0.2333, 0.5828, 0.518], ["C", "2i", 0.3033, 0.0599, 0.7292], ["C", "2i", 0.3293, 0.0235, 0.8555], ["C", "2i", 0.3618, 0.4795, 0.3162], ["H", "2i", 0.0142, 0.6886, 0.79], ["H", "2i", 0.0567, 0.1964, 1.0053], ["H", "2i", 0.1432, 0.6459, 0.551], ["H", "2i", 0.1664, 0.1709, 0.6024], ["H", "2i", 0.1881, 0.4487, 0.5171], ["H", "2i", 0.2521, 0.5594, 0.0346], ["H", "2i", 0.2622, 0.0469, 0.056], ["H", "2i", 0.2793, 0.7205, 0.9593], ["H", "2i", 0.3423, 0.5368, 0.8892], ["H", "2i", 0.3193, 0.3435, 0.3109], ["H", "2i", 0.372, 0.0211, 0.6515], ["H", "2i", 0.365, 0.4691, 0.2053], ["H", "2i", 0.3698, 0.6665, 0.603], ["H", "2i", 0.418, 0.9558, 0.8742], ["H", "2i", 0.4279, 0.8282, 0.4328], ["H", "2i", 0.4983, 0.5633, 0.4009], ["N", "2i", 0.0179, 0.7206, 0.2282], ["N", "2i", 0.2964, 0.7454, 0.3634], ["S", "2i", 0.293, 0.0478, 0.3536]], "relaxed_in": "r²SCAN+rVV10", "starting_structure": "a measured one from the Crystallography Open Database"}, "values": {"r²SCAN_gap_without_the_coupling_eV": 3.46, "r²SCAN_gap_with_the_coupling_eV": 3.46, "valence_top_at": "zone-boundary point k = (0, 0.5, −0.5)", "conduction_bottom_at": "zone-boundary point k = (0, 0, 0.5)", "valence_spin_splitting_meV": 0, "valence_spin_splitting_coefficient_α_eV_Å": 0, "conduction_spin_splitting_meV": 0, "conduction_spin_splitting_coefficient_α_eV_Å": 0}, "ground_state": {"method": "r²SCAN+rVV10", "program": "dft", "energy_above_hull_meV_per_atom": 151, "magnetic_order": "none"}, "notes_on_the_results": {"notes": ["Without the coupling, neither edge is a threefold level that lies clear of the other bands, so no split-off energy is given.", "The remaining notes are on the crystal's structure and ground state.", "Its volume ends 7% smaller than in the measured structure from which it began. The calculation leaves out thermal and zero-point expansion."]}, "run_times": {"this_property": ["r²SCAN single point, 2 runs (64 atoms): 7 s (18 k-points) and 18 s (80 k-points) on 16 vCPUs (AMD EPYC).", "r²SCAN single point with band energies, 3 runs (64 atoms, 18 k-points): from 12 s (bands at 15 k-points) to 29 s (bands at 96 k-points) on 16 vCPUs (AMD EPYC), summing to 55 s.", "r²SCAN+SOC single point with band energies (64 atoms, 18 k-points, with a search for the band edges over many further k-points): 30 s on 16 vCPUs (AMD EPYC).", "Together these used 29 vCPU-minutes."]}}